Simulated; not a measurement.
{"formula": "As2Te3", "space_group": "C2/m", "property": "a dopant's or impurity's charge states, levels and formation energy", "of": {"defect": "Co on As's site", "site": ["As", "4i", 0.2951, 0, 0.8586]}, "series": ["Guests on As's site in As2Te3 (C2/m)", "Co on As's site in different crystals"], "results": {"r²SCAN+rVV10": {"method": {"name": "r²SCAN+rVV10 supercell at one k-point, searched from several starting structures in PBEsol, corrected for its size, and set against HSE06's band edges, with the energies of the states that are stable or nearly so from a larger supercell of 100 atoms at four k-points", "program": "VASP 6.6.1 for the supercells and the alignment of the band edges, and our DFT code for the host's permittivities, gap in HSE06 and competing phases, with our own scripts for the search, the relaxations and the size correction", "known_error": "As it's run here, against 45 measured levels of 3d metals on a site (19 in Si or Ge), this method was 0.21 eV off on average, or 17% of the gap (101% at worst), and mostly too high, where guessing mid-gap is 24% off. Any that it didn't find in the gap (8) count as at its edge. That missed our pass mark, since it often mistook the change from one guest to another. As it's run here, 30 levels of 3d metals were 0.19 eV from measured ones on average, or 22% of their mean depth, and mostly too high. Any that it didn't find in the gap (1) count as at its edge. For impurities of all sorts it missed our pass mark in Ge, since it lacked over a fifth of the levels and it often mistook the change from one guest to another: 29 levels were 24% of the gap off on average, and mostly too high. The tests of the method as it's run here weren't blind: the calculation, and our rules for which values count, were refined after results on those cases had been seen, though nothing was fitted to them. With earlier builds and no larger supercell, a blind test passed our mark on 28 levels of Ti to Cu, nearly all in tetrahedral semiconductors, whose depths were 0.18 eV from measured ones on average (21% of the mean depth), though both in gaps of over 3.5 eV were 0.8 eV too high. Formation energies were checked only for 8 interstitial 3d metals in Si, and were 0.43 eV (16%) from measured ones on average, and mostly too low.", "formation_energies": "They are VASP's, all raised by 0.02 eV, which is our DFT code's difference from it on single points at a charge of 0, each with its own elements. That is because VASP's PAW files here are lighter."}, "values": {"host_band_gap_in_HSE06_eV": 0.76, "stable_charges": [0], "transition_levels": [], "formation_energy_with_fermi_level_at_valence_band_top_eV": {"0": 1.03, "-1": 1.81, "-2": 2.79}, "formation_energy_with_fermi_level_in_mid_gap_eV": 1.03, "growth_for_these_energies": {"favours_the_defect": "most", "chemical_potentials_from_elements_at_0_K_eV": {"Co": -1.19, "As": -0.02}, "in_equilibrium_with": ["elemental Te", "solid CoAs₃ from the Materials Project"]}}, "bader_charges": {"method": "Bader's partition of r²SCAN+rVV10's density in our DFT code, on VASP's structures and spins, in units of e. They are usually much smaller than formal charges.", "by_the_cell's_charge": {"0": {"guest": 0.26, "atom_that_it_replaces": 0.23, "nearest_neighbours": [{"element": "Te", "count": 6, "mean_charge": -0.1, "in_the_perfect_crystal": -0.12}]}}}, "second_code": {"method": "Our DFT code repeated the stable states in r²SCAN+rVV10 as single points on VASP's structures and spins, with its own PAW files and its own energies of the elements. It then searched each for a lower electronic state, with the spin free and the atoms held. The structures, the band edges, any change in a larger supercell and any hydrogen-like estimate are taken from the first calculation, so those aren't checked.", "formation_energy_from_the_elements_in_mid_gap": {"VASP_eV": -0.17, "dft_eV": -0.15, "difference_as_percent": 13.5}, "search_by_charge": {"0": "It found no state more than 0.05 eV lower."}}}, "HSE06": {"method": {"name": "HSE06 supercell at one k-point, with the atoms relaxed from where r²SCAN+rVV10 left them after a search in PBEsol, and also from where the other hybrid did, and corrected for its size, with r²SCAN+rVV10's changes of energy in a larger supercell of 100 atoms at four k-points", "program": "Our DFT code, after the semilocal runs in VASP 6.6.1, with our own scripts for the search, the relaxations and the size correction", "known_error": "As it's run here, against 45 measured levels of 3d metals on a site (19 in Si or Ge), this method was 0.18 eV off on average, or 16% of the gap (101% at worst), where guessing mid-gap is 24% off. Any that it didn't find in the gap (7) count as at its edge. That missed our pass mark, since it often mistook the change from one guest to another. As it's run here, 30 levels of 3d metals were 0.18 eV from measured ones on average, or 21% of their mean depth. Any that it didn't find in the gap (5) count as at its edge. For impurities of all sorts it missed our pass mark in Ge, since it lacked over a fifth of the levels and it often mistook the change from one guest to another: 30 levels were 24% of the gap off on average, and mostly too high. The tests of the method as it's run here weren't blind: the calculation, and our rules for which values count, were refined after results on those cases had been seen, though nothing was fitted to them."}, "values": {"host_band_gap_eV": 0.73, "stable_charges": [0, -1], "transition_levels": [{"charges": "0/-1", "above_valence_band_eV": 0.17, "below_conduction_band_eV": 0.56}]}}, "DD-RSH-CAM": {"method": {"name": "DD-RSH-CAM supercell at one k-point, with the atoms relaxed from where r²SCAN+rVV10 left them after a search in PBEsol, and also from where the other hybrid did, and corrected for its size, with r²SCAN+rVV10's changes of energy in a larger supercell of 100 atoms at four k-points", "program": "Our DFT code, after the semilocal runs in VASP 6.6.1, with our own scripts for the search, the relaxations and the size correction", "known_error": "As it's run here, against 42 measured levels of 3d metals on a site (19 in Si or Ge), this method was 0.23 eV off on average, or 19% of the gap (89% at worst), where guessing mid-gap is 24% off. Any that it didn't find in the gap (7) count as at its edge. That missed our pass mark, since it often mistook the change from one guest to another. It gave no value for 3 more. As it's run here, 27 levels of 3d metals were 0.44 eV from measured ones on average, or 51% of their mean depth. We count that as a miss. Any that it didn't find in the gap (7) count as at its edge. It gave no value for 3 more, which may be the harder ones. For impurities of all sorts it missed our pass mark in Ge, since it lacked over a fifth of the levels and it often mistook the change from one guest to another: 30 levels were 23% of the gap off on average, and mostly too high. The tests of the method as it's run here weren't blind: the calculation, and our rules for which values count, were refined after results on those cases had been seen, though nothing was fitted to them."}, "values": {"host_band_gap_eV": 0.61, "stable_charges": [0, -1], "further_charges_may_be_stable": true, "transition_levels": [{"charges": "0/-1", "above_valence_band_eV": null, "below_conduction_band_eV": null}]}}}, "formation_energy_from_the_elements_in_mid_gap": {"about": "The guest comes from its element at 0 K, and any atom that it replaces returns to its own, so no compound limits their chemical potentials. The Fermi level is in the middle of HSE06's gap, and each method has its own lowest charge there. The elements have r²SCAN's structures and magnetic orders in each method, but for weak moments and moves worth under 0.05 eV, and any change that r²SCAN found in a larger supercell is added in each. Unless it's noted otherwise, the r²SCAN and rev-vdW-DF2 values are VASP's, shifted by our DFT code's difference from it on single points in r²SCAN. The HSE06 value comes from the same code and supercells as its levels, with no dispersion forces. The rev-vdW-DF2 value comes from single points in VASP on r²SCAN's structures and spins, at each charge within 0.5 eV of the lowest in r²SCAN. HSE06's and rev-vdW-DF2's formation energies haven't been checked against measurements. The charge in mid-gap is 0 in r²SCAN+rVV10, −1 in HSE06, 0 in rev-vdW-DF2. HSE06's value rests on elemental Co, and a hybrid is poorly suited to a magnetic metal.", "r²SCAN+rVV10": {"program": "VASP, shifted towards our DFT code", "charge": 0, "energy_eV": -0.15}, "HSE06": {"program": "our DFT code", "charge": -1, "energy_eV": -0.62, "by_charge_with_fermi_level_at_valence_band_top_eV": {"0": -0.43, "−1": -0.25}}, "rev-vdW-DF2": {"program": "VASP, shifted towards our DFT code", "charge": 0, "energy_eV": -0.09}, "agreement": {"on_the_sign": "too near zero to tell", "spread_eV": 0.53, "spread_as_percent_of_the_mean_size": 185}}, "explaining_quantities": {"about": "These are for the first supercell, and the charges that came out stable, except those whose energy is only an estimate. Each functional relaxes from the last one's structure, and stops once it's predicted to gain under 8 meV more (16 in r²SCAN, after its first step), so distances may be a few hundredths of an Å off its own minimum, or still the last one's. One k-point can split bonds that should be equal, by as much as 6% for a soft centre in a narrow gap, and so a splitting of that size doesn't show a real distortion. A guest's move off its site may be false too. Orbitals are Kohn–Sham ones at the supercell's one k-point, which misses the band edges, and count from that functional's own valence-band top with no correction for the cell's charge, so they aren't transition levels. The nearest atoms needn't all be bonded.", "host_band_edges_on_r²SCAN+rVV10's_structure_with_the_mean_potentials_aligned": {"r²SCAN+rVV10": {"valence_band_top_eV": 0.0, "conduction_band_bottom_eV": 0.52}, "HSE06": {"valence_band_top_eV": -0.15, "conduction_band_bottom_eV": 0.61}}, "host_static_permittivity_in_r²SCAN_principal_values": [21.2, 119.8, 139.8], "r²SCAN+rVV10": {"moments_and_shares": "within VASP's atomic spheres", "nearest_atoms_of_the_replaced_atom_Å": {"Te": [2.73, 2.83, 2.83, 2.93, 2.93, 3.0]}, "by_charge": {"0": {"nearest_atoms_Å": {"Te": [2.57, 2.62, 2.62, 2.64, 2.64]}, "guest_off_its_site_Å": 0.14, "largest_move_of_a_host_atom_Å": 0.41, "the_cell's_moment_μB": 0, "highest_filled_orbital": {"eV": -0.12, "percent_on_the_guest": 6}, "lowest_empty_orbital": {"eV": 0.65, "percent_on_the_guest": 6}}}}, "HSE06": {"moments_and_shares": "Hirshfeld's and Voronoi's, in our DFT code", "nearest_atoms_of_the_replaced_atom_Å": {"Te": [2.82, 2.82, 2.91, 2.92, 2.99]}, "by_charge": {"0": {"nearest_atoms_Å": {"Te": [2.56, 2.62, 2.62, 2.64, 2.64]}, "guest_off_its_site_Å": 0.14, "largest_move_of_a_host_atom_Å": 0.44, "the_cell's_moment_μB": 0, "highest_filled_orbital": {"eV": -0.17, "percent_on_the_guest": 1}, "lowest_empty_orbital": {"eV": 0.94, "percent_on_the_guest": 1}}, "-1": {"nearest_atoms_Å": {"Te": [2.73, 2.79, 2.8, 2.84, 2.85]}, "guest_off_its_site_Å": 0.1, "largest_move_of_a_host_atom_Å": 0.3, "the_cell's_moment_μB": 3, "moment_on_the_guest_μB": 2.47, "highest_filled_orbital": {"eV": -0.12, "percent_on_the_guest": 3}, "lowest_empty_orbital": {"eV": 0.93, "percent_on_the_guest": 0}}}}, "DD-RSH-CAM": {"moments_and_shares": "Hirshfeld's and Voronoi's, in our DFT code", "nearest_atoms_of_the_replaced_atom_Å": {"Te": [2.72, 2.82, 2.82, 2.93, 2.93, 2.99]}, "by_charge": {"-1": {"is_settled": false, "nearest_atoms_Å": {"Te": [2.85, 2.86, 2.91, 2.98]}, "guest_off_its_site_Å": 0.11, "largest_move_of_a_host_atom_Å": 0.41, "the_cell's_moment_μB": 3, "moment_on_the_guest_μB": 2.75, "highest_filled_orbital": {"eV": -0.14, "percent_on_the_guest": 1}, "lowest_empty_orbital": {"eV": 0.84, "percent_on_the_guest": 0}}}}}, "structure": {"host": {"relaxed_in": "r²SCAN+rVV10", "relaxed_by": "our DFT code", "cell": {"a": 14.613, "b": 4.022, "c": 9.989, "beta": 94.73}, "sites": [["As", "4i", 0.1175, 0, 0.4386], ["As", "4i", 0.2951, 0, 0.8586], ["Te", "4i", 0.1283, 0, 0.9679], ["Te", "4i", 0.2785, 0, 0.3361], ["Te", "4i", 0.4653, 0, 0.7121]], "starting_structure": "a measured one from the Crystallography Open Database"}, "defect_in_r²SCAN+rVV10": {"supercell_vectors_Å": [[-0.856, 0.0, 9.952], [7.307, -10.054, 0.024], [7.307, 10.054, 0.024]], "the_16_nearest_atoms_from_the_guest_by_charge_Å": {"0": [["Te", 2.26, 0.0, -1.15], ["Te", -2.31, 0.0, 1.11], ["Te", -0.76, 1.85, -1.69], ["Te", -0.76, -1.85, -1.69], ["Te", 0.85, -1.82, 1.72], ["Te", 0.84, 1.83, 1.71], ["As", 1.61, -2.09, -2.8], ["As", 1.62, 2.09, -2.8], ["As", -1.6, -1.97, 2.93], ["As", -1.6, 1.98, 2.93], ["As", -0.02, -4.02, 0.14], ["As", -0.02, 4.03, 0.14], ["As", -2.48, 0.0, -4.23], ["Te", -2.55, 4.02, 1.18], ["Te", -2.55, -4.02, 1.18], ["Te", 2.67, -3.99, -1.21]]}}}, "notes": {"on all the methods": ["Charges from +2 to −2 were calculated, in a supercell of 50 atoms whose images lie 10.0 Å apart. There, at one mean-value k-point, away from Γ, VASP relaxed 126 defect structures with PBEsol, and then, with r²SCAN+rVV10, the best at each charge that the defect held. A relaxation stops, often at its first step in the second functional, once it is predicted to gain under 4 meV more in the first or 8 meV in the second (16 after its first step), and that gain is counted. One that runs out of steps may have up to 50 meV left. The size correction (after Kumagai and Oba) uses a static permittivity of 21 to 140 by axis. Of the structures in PBEsol, 36 began from random distortions on the reported site, at charges of 0, −1 and −2, and one of these came to no usable end. Where PBEsol left other forms near the best there, the lowest few were relaxed in r²SCAN+rVV10 too. That stage found no clearly lower state that is counted. Since the first supercell's size can decide between close structures, three more of them, at charges of −1 and −2, were relaxed in r²SCAN+rVV10 in a larger one too. No clearly lower state came of that. Each of two sites of As had its own search through the charges. The numbers here are for the site As2, on which the defect costs least in r²SCAN+rVV10, to within 0.1 eV, in mid-gap.", "The levels on the other site are only for information, and are from r²SCAN+rVV10's energies in the first supercell, counted from HSE06's valence-band top. On As1 it costs 0.68 eV more in mid-gap, and has (0/−2) at 0.22 eV; (−2/−3) at 0.64 eV.", "An electron that might trap itself beside it wasn't sought.", "Only the nearest neighbours are listed, so longer bonds may be left out.", "An element's sites are numbered in the order in which the structure lists them.", "Every value leaves out spin–orbit coupling, which in r²SCAN+rVV10 narrows the host's gap by 0.14 eV (26%).", "The host was relaxed with its symmetry kept. On a coarser k-mesh that both codes took, VASP's gap with the supercell's PAW files differs from our DFT code's in HSE06 by −0.042 eV (−5.5%), and in DD-RSH-CAM by −0.019 eV (−3.1%). The conduction-band bottom is set by our DFT code's gap, so depths below it from VASP's cells would change by as much against VASP's own.", "DD-RSH-CAM's share of exact exchange comes from the electronic permittivity in r²SCAN, and wasn't made self-consistent. Fitted to the screening in the random-phase approximation on r²SCAN's bands, its inverse range is 1.20 Å⁻¹.", "The search can still miss a lower structure. In 91 settled defects of a random sample, twelve further random starting structures at each charge that they held lowered the least energy at some Fermi level by over 0.1 eV in 11, in r²SCAN's first supercell. The median of those falls was 0.4 eV (17% of the gap), and the largest 1.9 eV. Counting unstable charges too, 27 of 424 states fell by over 0.1 eV. This record's values include no such further random structures.", "To scale any error here, 0.1 eV is 13% of this crystal's gap in HSE06. The tests and other runs of ours that the methods' notes cite mostly used earlier builds of the programs."], "on r²SCAN+rVV10": ["Aligned by the mean electrostatic potential, HSE06's valence-band top lies 0.15 eV below r²SCAN+rVV10's, and its conduction-band bottom 0.09 eV above r²SCAN+rVV10's, whose gap is 0.52 eV with the supercell's settings. Unless it is said below, a deep level stays put while those edges move, so its depth changes by that edge's shift.", "With r²SCAN+rVV10, VASP also relaxed the states that are stable or nearly so in a larger supercell, of 100 atoms whose images lie 14.6 Å apart, and corrected them likewise. That changed their energies by +0.16 eV at 0, +0.29 eV at −1 and +0.43 eV at −2. In that cell they and the perfect crystal were last relaxed with four k-points in place of one, which by itself changed their energies by up to 0.01 eV, except that a state with a trapped or a widely spread carrier kept one, and takes that change from a state without it. The results include those changes, while the structures are the first cell's. Any other charge takes the change of the nearest one that was repeated. Counting from the valence-band top, the first cell alone gave (0/−1) at 0.65 eV. A still larger cell might move the formation energy by up to as much again, either way.", "The defect is neutral at every Fermi level, with no level in the gap. No negative state was found to be stable in the gap (though the crossing (0/−1) lies only 0.02 eV inside the conduction band).", "Where Co has a partly filled d or f shell, its levels are less sure, since r²SCAN misplaces such a shell.", "At a charge of −2, where it isn't stable, the last carriers may be the band's own, which only so small a cell holds near the defect.", "The chemical potentials rest on energies at 0 K in r²SCAN+rVV10, by our DFT code, of the elements, the host and any competing phases, each relaxed within its symmetry and searched for lower magnetic states in small cells. Those phases were picked from lists of known and predicted crystals by earlier calculations and learned potentials' estimates, so one may have been missed. Unmeasured cells that seem to be only the host with a little of the guest weren't counted."], "on HSE06": ["Our DFT code then relaxed the perfect cell and six of the defect's structures in HSE06, on the same lattice but without dispersion forces. The perfect cell's atoms moved by up to 0.03 Å, which gained 0.08 eV, and the defect's structures were given the same moves beforehand. The valence-band top and the gap of 0.73 eV are HSE06's by our DFT code for the crystal's own cell, whose atoms were relaxed likewise, but on a k-mesh and with its symmetry kept. That narrowed the gap by 0.03 eV.", "At each structure's end our DFT code searched for a lower electronic state, with the net spin free. The atoms were held in that search, so it can miss a state that is lower only once they have moved. For the states that count it found none more than 0.03 eV lower.", "At a charge of −1 the defect was also relaxed from the structure and spin that it has in DD-RSH-CAM, which gave no clearly lower state that it holds tightly.", "With r²SCAN+rVV10, VASP also relaxed the states that are stable or nearly so in a larger supercell, of 100 atoms whose images lie 14.6 Å apart, and corrected them likewise. That changed their energies by +0.16 eV at 0, +0.29 eV at −1 and +0.43 eV at −2. In that cell they and the perfect crystal were last relaxed with four k-points in place of one, which by itself changed their energies by up to 0.01 eV, except that a state with a trapped or a widely spread carrier kept one, and takes that change from a state without it. HSE06 wasn't run in that cell, and its energies at those charges are given the same changes. Any other charge takes the change of the nearest one that was repeated.", "As the Fermi level rises through the gap, the defect's charge goes from 0 to −1. (0/−1) lies 0.17 eV above the valence-band top and 0.56 eV below the conduction-band bottom. No positive state was found to be stable in the gap.", "Counting from the valence-band top, the study from r²SCAN+rVV10's energies, in HSE06's gap of 0.76 eV on r²SCAN's structure, has no level in the gap.", "At a charge of −1, with three unpaired electrons and 82% of the atoms' spin on one Co, it has 6 Te at 2.70 to 2.85 Å, where As had 6 Te at 2.72 to 2.98 Å.", "The defect's own relaxation in HSE06 gained 0.05 eV at 0, 0.09 eV at −1 and 0.22 eV at −2.", "Where Co has a partly filled d or f shell, its levels are less sure, since its starting structures and spins come from semilocal functionals, and a hybrid too can misplace such a shell."], "on DD-RSH-CAM": ["Our DFT code then relaxed the perfect cell and seven of the defect's structures in DD-RSH-CAM, on the same lattice but without dispersion forces. The perfect cell's atoms moved by up to 0.02 Å, which gained 0.01 eV, and the defect's structures were given the same moves beforehand. The valence-band top and the gap of 0.60 eV are DD-RSH-CAM's by our DFT code for the crystal's own cell, whose atoms were relaxed likewise, but on a k-mesh and with its symmetry kept. That hardly changed the gap. DD-RSH-CAM's share of exact exchange falls from 100% at short range to 3% at long range, which is the inverse of the crystal's electronic permittivity, and is half way between at 0.4 Å.", "At each structure's end our DFT code searched for a lower electronic state, with the net spin free. The atoms were held in that search, so it can miss a state that is lower only once they have moved. At a charge of 0 it found a state 1.50 eV lower, with a net moment of 2.0 μB, which isn't counted, since a carrier is in a band or a wide orbital there, which gains too much by exchange with itself in so small a cell. At a charge of −1 the state that counts is that search's, with three unpaired electrons, and lies 1.31 eV below the state with one unpaired electron from which the search began, which is part of its gain on relaxing. At a charge of −2 it found a state 0.72 eV lower, with a net moment of 2.0 μB, which isn't counted, since a carrier is in a band or a wide orbital there, which gains too much by exchange with itself in so small a cell.", "At a charge of −1 the defect was also relaxed from the structure and spin that it has in HSE06, which gave no clearly lower state that it holds tightly. At a charge of −2 the defect was also relaxed from the structure and spin that it has in HSE06, which gave the state that counts, whose gain on relaxing is from there.", "With r²SCAN+rVV10, VASP also relaxed the states that are stable or nearly so in a larger supercell, of 100 atoms whose images lie 14.6 Å apart, and corrected them likewise. That changed their energies by +0.16 eV at 0, +0.29 eV at −1 and +0.43 eV at −2. In that cell they and the perfect crystal were last relaxed with four k-points in place of one, which by itself changed their energies by up to 0.01 eV, except that a state with a trapped or a widely spread carrier kept one, and takes that change from a state without it. DD-RSH-CAM wasn't run in that cell, and its energies at those charges are given the same changes. Any other charge takes the change of the nearest one that was repeated.", "As the Fermi level rises through the gap, the defect's charge goes from 0 to −1. (0/−1) isn't settled: at a charge of 0, a further hole may well be held like the one before it, but this method can't show by how much. It isn't known whether the defect can turn positive.", "Counting from the valence-band top, the study from r²SCAN+rVV10's energies, in HSE06's gap of 0.8 eV, has no level in the gap.", "The defect's own relaxation in DD-RSH-CAM gained 0.15 eV at 0, 1.75 eV at −1 and 0.07 eV at −2.", "Where Co has a partly filled d or f shell, its levels are less sure, since its starting structures and spins come from semilocal functionals, and a hybrid too can misplace such a shell.", "These further numbers aren't settled. By DD-RSH-CAM's own states, at 0, −1 and −2, (0/−1) lies 2.04 eV inside the valence band."]}, "run_times": ["HSE06 single point, with a search for lower states, in our DFT code (50 atoms): 750 s on 8 vCPUs (Intel Xeon).", "HSE06 relaxation, with a search for lower states, in our DFT code, 8 runs (50 atoms): 552 to 4,096 s each on 8 vCPUs (AMD EPYC, Intel Xeon).", "HSE06 band edges of the host in our DFT code, 2 runs (10 atoms): 55 to 85 s each on 16 vCPUs (AMD EPYC, Intel Xeon).", "HSE06 relaxation of the host's own cell in our DFT code (10 atoms): 131 s on 8 vCPUs (Intel Xeon).", "DD-RSH-CAM single point, with a search for lower states, in our DFT code (50 atoms): 764 s on 8 vCPUs (Intel Xeon).", "DD-RSH-CAM relaxation, with a search for lower states, in our DFT code, 10 runs (50 atoms): 426 to 26,432 s each on 8 vCPUs (AMD EPYC, Intel Xeon).", "DD-RSH-CAM band edges of the host in our DFT code, 2 runs (10 atoms): 92 to 96 s each on 16 vCPUs (Intel Xeon).", "DD-RSH-CAM relaxation of the host's own cell in our DFT code (10 atoms): 118 s on 8 vCPUs (Intel Xeon).", "HSE06 single point of a reference in our DFT code, 2 runs (2 atoms): 54 to 239 s each on 8 vCPUs (AMD EPYC).", "r²SCAN+rVV10 single point, with a search for lower states, in our DFT code, 2 runs (50 atoms): 120 to 211 s each on 8 vCPUs (AMD EPYC, Intel Xeon).", "r²SCAN+rVV10 single point of a reference in our DFT code, 2 runs (2 atoms): 17 to 22 s each on 8 vCPUs (AMD EPYC, Intel Xeon)."]}